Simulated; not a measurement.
{"subject": "A step of wet etching: the Si–O bond of Si(OH)₂F–OSiH₃, attacked in water by H₃O⁺ (hydrolysis), with 2 further water molecules", "context": "The cluster is a free molecule that stands for one site of SiO₂, with no lattice to hold it. The etchant is met in acid baths. Clusters and etchants are crossed systematically, so this needn't be a workable etch, and one step's rate isn't a film's etch rate.", "cluster_smiles": "O[Si:1](O)(F)[O:2][SiH3]", "etchant_smiles": "[OH3+:3]", "numbered_atoms": "1 is the centre, 2 leaves it, and 3 or an atom like it attacks. Protons on N, O, S and halogens are free to move, so the names are of the starting forms.", "total_charge": 1, "method": {"search": "A learned potential (OrbMol-v2), with a correction for the solvent that we fitted to DFT, searched at random for the complexes, intermediates and saddles, with protons passing directly or by way of the other molecules. It kept only paths on which the named etchant breaks the named bond, though a water may bind the centre too, and which leave the cluster's other bonds whole. So an attack by another of the molecules, on another bond or on a capping group may be faster. Most of that search ran on a quicker network that we taught to copy the potential, which then refined the lowest. All structures are closed shells, so no path by way of radicals, or of the solid's own electrons and holes, was searched.", "structures_and_vibrations": "B3LYP-D4 in PySCF, in a C-PCM continuum of water with SMD's radii (but at least 2 Å for metals), then converged the lowest candidates, followed each saddle downhill to both its ends by relaxations in short steps, and gave the vibrations, by differences of its forces. Its basis is def2-SVP on H to F, and def2-TZVP on heavier atoms without the main groups' f functions, with diffuse functions on N, chalcogens and halogens. Every structure, vibration and energy here is from DFT or beyond. ", "energies": "Final energies are single points by PySCF, in the def2-TZVPD basis with density fitting, in SMD's continuum of water at 25 °C, with SMD18's radii for Br and I and at least 2 Å for each metal. Elements past Kr have def2's scalar-relativistic core potentials, and there is no other relativity, no spin–orbit coupling and no counterpoise correction. The second continuum is C-PCM, with 1.2 times the van der Waals radii (1.32 Å for H, and at least 2.4 Å for metals) and no surface tensions. The values in a vacuum are on the same structures. There most ions with two or more negative charges don't bind their last electrons, which only the basis holds in. CCSD(T) is a composite estimate of its basis limit in a vacuum, with ωB97M-V's solvation energy added: Hartree–Fock in quadruple zeta, MP2's correlation extrapolated from triple and quadruple zeta (both by PySCF), and Psi4's DLPNO-CCSD(T) less its local MP2 in triple zeta, with its normal cut-offs, but for a tight one on pairs and looser ones on triples. The bases are jun-cc-pV(n+d)Z for H, B to F and Al to Cl, cc-pwCVnZ for the d block, and aug-cc-pwCVnZ less its highest diffuse shell for the heavier p block, with core potentials from Cu on. The d block's outer cores and the heavier p block's d shells are correlated, and other cores are frozen. On 14 small reactions of ours, the local approximation was 0.014 eV (0.6% of their mean size) from canonical CCSD(T) on average, and at most 0.04 eV (3%), and bound every complex a little too weakly.", "charges_and_bond_orders": "Charges, Wiberg's bond orders (both in intrinsic atomic orbitals) and frontier levels are ωB97M-V's in SMD. Atoms are numbered by their lines in that point's own structure, and angles are in degrees.", "free_energies": "A free energy adds to each method's energy the zero-point and thermal terms of a rigid rotor and harmonic oscillator, with Grimme's free-rotor entropy for soft modes, at 1 mol/L. Each state is the lowest arrangement that was found for it, with no symmetry number or entropy of conformers, so values are for one bond. Changes of conformer and of hydrogen bonds, the moves of protons away from an intermediate's centre or within the reactants' and products' complexes, and a metal's uptake of water are all taken to be fast.", "barriers_and_rates": "The barrier is the largest rise in free energy along the path, from the separate reactants, their complex, or any intermediate that is reached before that rise's top. B3LYP-D4, with estimated thermal terms, judges which minima off the path are so reached. But where such a minimum seemed deep enough to raise the barrier, and its way in lay within about 30 kJ/mol of that top, ωB97M-V at 25 °C settles it for all methods. Every method's barrier is along the path that is lowest by ωB97M-V, which needn't be its own lowest. Rates are Eyring's, with no tunnelling or recrossing. The continuum is that of pure water at 25 °C at every temperature, which is a rough stand-in for a hot or concentrated bath, and its own entropy is counted in the energy. Bringing molecules together costs a gas's entropy here, so a barrier from the separate reactants probably grows too fast with temperature, by roughly 15 kJ/mol in 100 K, and these rates give no reliable activation energy."}, "known_errors": "These calculations missed their check against measurements, in every method. On 31 measured rates of molecules in water, ωB97M-V's barriers are 13 kJ/mol (17%) off on average, which is over a hundredfold in rate. It orders 49 of 53 clearly different pairs of molecules' rates rightly, but its differences are about as far off as the measured ones are large. Against 19 etch rates of Si, Ge and their compounds, each taken as one site's barrier, it's 27 kJ/mol (30%) off, and orders only 16 of 21 clear pairs rightly, so it doesn't predict selectivities. Its 22 activation energies are 30 kJ/mol (51%) too low on average. No molecule tested an oxidation, fluoride's attack on Si, or any bond of Si or Ge but Si–O, and nothing tested HfO₂, ZrO₂, a low-k film or any III–V compound but AlN. For Si–O bonds, ωB97M-V's barriers are 13 kJ/mol (19%) too high on average for four methylsiloxanes with H₃O⁺ and OH⁻, but 30 (30%) too low against six etch rates of silica. H₃O⁺ has to stay beside the bond, and one of its own few waters attacks, so its barrier is probably higher than in a bath. Water's own path also runs in such a bath, so a barrier above water's doesn't mean that this etchant slows the step. In our own tests, three new searches in place of the one, with an earlier and less thorough way of following them up, moved 102 barriers by 4 kJ/mol (6%) on average, 13 of them by over 10, and by at most 26. Converging and vibrating the structures again in a triple-zeta basis on every atom moved 21 smaller cases' barriers by 1.2 kJ/mol (1.4%) on average, and by at most 4. The forces leave out the grid's response. Adding it, on a finer grid, moved 34 structures' free energies by 0.3 kJ/mol on average (0.4% of a typical barrier), and by at most 3.", "separate_reactants": {"about": "The zero of every level is the cluster alone at 1 mol/L, and the etchant together with its waters at 1 mol/L, each in the continuum.", "cluster": {"centre": "Si2", "centre's_charge": 2.03, "centre's_neighbours": [{"atoms": "Si2–O5", "group": "O(Si), which leaves", "length_ang": 1.601, "bond_order": 0.75, "charge": -1.02, "hydrogen_bonds_accepted": 0}, {"atoms": "Si2–O1", "group": "OH", "length_ang": 1.622, "bond_order": 0.77, "charge": -0.91, "hydrogen_bonds_accepted": 0, "angle_from_the_leaving_atom": 113}, {"atoms": "Si2–O3", "group": "OH", "length_ang": 1.62, "bond_order": 0.77, "charge": -0.91, "hydrogen_bonds_accepted": 0, "angle_from_the_leaving_atom": 109}, {"atoms": "Si2–F4", "group": "F", "length_ang": 1.611, "bond_order": 0.62, "charge": -0.59, "hydrogen_bonds_accepted": 0, "angle_from_the_leaving_atom": 107}], "highest_filled_eV": -11.373, "lowest_empty_eV": 0.613, "imaginary_modes_counted_as_real_per_cm": ["38i"]}, "etchant_with_its_waters": {"molecules": "H₃O⁺ + 2 H₂O", "highest_filled_eV": -12.399}}, "mechanism": "associative: the centre takes a new group, and the bond breaks afterwards", "lowest_path_found": [{"point": "the reactants' complex", "molecules": "Si₂H₅O₃F + H₃O⁺ + 2 H₂O", "free_energy_at_25_C_kJ_per_mol": {"ωB97M-V": 24.2, "PBE0-D3(BJ)": 16.7, "r²SCAN-D4": 17.7, "LC-ωPBE-D3(BJ)": 22.8, "CCSD(T)": 26.8, "ωB97M-V in C-PCM": 25.7}, "energy_without_thermal_terms_by_ωB97M-V_kJ_per_mol": -31.5, "centre": "Si2", "centre's_charge": 2.02, "centre's_neighbours": [{"atoms": "Si2–O5", "group": "O(Si), which leaves", "length_ang": 1.601, "bond_order": 0.75, "charge": -1.02, "hydrogen_bonds_accepted": 0}, {"atoms": "Si2–O1", "group": "OH", "length_ang": 1.642, "bond_order": 0.71, "charge": -0.87, "hydrogen_bonds_accepted": 1, "angle_from_the_leaving_atom": 105}, {"atoms": "Si2–O3", "group": "OH", "length_ang": 1.611, "bond_order": 0.81, "charge": -0.93, "hydrogen_bonds_accepted": 0, "angle_from_the_leaving_atom": 115}, {"atoms": "Si2–F4", "group": "F", "length_ang": 1.603, "bond_order": 0.63, "charge": -0.58, "hydrogen_bonds_accepted": 0, "angle_from_the_leaving_atom": 109}]}, {"point": "saddle 1", "what": "Between the two ends of its descents, Si2–O8 forms and H15 moves from O9 to O5.", "unstable_mode_per_cm": "74i", "that_mode_mostly_changes": ["O5–H15", "Si2–O8", "O9–H15"], "free_energy_at_25_C_kJ_per_mol": {"ωB97M-V": 78.3, "PBE0-D3(BJ)": 82.2, "r²SCAN-D4": 77.5, "LC-ωPBE-D3(BJ)": 81.8, "CCSD(T)": 83.1, "ωB97M-V in C-PCM": 79.6}, "energy_without_thermal_terms_by_ωB97M-V_kJ_per_mol": 18.4, "centre": "Si2", "centre's_charge": 1.94, "centre's_neighbours": [{"atoms": "Si2–O5", "group": "O(Si), which leaves", "length_ang": 1.737, "bond_order": 0.54, "charge": -0.94, "hydrogen_bonds_accepted": 1}, {"atoms": "Si2–O1", "group": "OH", "length_ang": 1.638, "bond_order": 0.76, "charge": -0.91, "hydrogen_bonds_accepted": 0, "angle_from_the_leaving_atom": 94}, {"atoms": "Si2–O3", "group": "OH", "length_ang": 1.629, "bond_order": 0.77, "charge": -0.91, "hydrogen_bonds_accepted": 0, "angle_from_the_leaving_atom": 94}, {"atoms": "Si2–F4", "group": "F", "length_ang": 1.622, "bond_order": 0.6, "charge": -0.59, "hydrogen_bonds_accepted": 0, "angle_from_the_leaving_atom": 95}, {"atoms": "Si2–O8", "group": "OH₂", "length_ang": 2.078, "bond_order": 0.31, "charge": -0.7, "hydrogen_bonds_accepted": 0, "angle_from_the_leaving_atom": 178}], "other_changing_bonds": [{"atoms": "O5–H15", "length_ang": 1.318, "bond_order": 0.31}, {"atoms": "O9–H15", "length_ang": 1.12, "bond_order": 0.51}]}, {"point": "intermediate 1", "what": "an adduct", "molecules": "Si₂H₈O₄F⁺ + 2 H₂O", "free_energy_at_25_C_kJ_per_mol": {"ωB97M-V": 76.3, "PBE0-D3(BJ)": 78.2, "r²SCAN-D4": 73.9, "LC-ωPBE-D3(BJ)": 74.9, "CCSD(T)": 81.9, "ωB97M-V in C-PCM": 80.6}, "energy_without_thermal_terms_by_ωB97M-V_kJ_per_mol": 13.9, "centre": "Si2", "centre's_charge": 1.96, "centre's_neighbours": [{"atoms": "Si2–O5", "group": "OH(Si), which leaves", "length_ang": 1.85, "bond_order": 0.41, "charge": -0.85, "hydrogen_bonds_accepted": 0}, {"atoms": "Si2–O1", "group": "OH", "length_ang": 1.647, "bond_order": 0.73, "charge": -0.89, "hydrogen_bonds_accepted": 0, "angle_from_the_leaving_atom": 86}, {"atoms": "Si2–O3", "group": "OH", "length_ang": 1.646, "bond_order": 0.75, "charge": -0.91, "hydrogen_bonds_accepted": 0, "angle_from_the_leaving_atom": 88}, {"atoms": "Si2–F4", "group": "F", "length_ang": 1.676, "bond_order": 0.54, "charge": -0.63, "hydrogen_bonds_accepted": 0, "angle_from_the_leaving_atom": 174}, {"atoms": "Si2–O9", "group": "OH₂", "length_ang": 1.736, "bond_order": 0.54, "charge": -0.72, "hydrogen_bonds_accepted": 0, "angle_from_the_leaving_atom": 85}]}, {"point": "saddle 2", "what": "Between the two ends of its descents, H21 moves from O9 to O7.", "unstable_mode_per_cm": "114, which isn't imaginary", "that_mode_mostly_changes": ["O7–H21", "O9–H21"], "free_energy_at_25_C_kJ_per_mol": {"ωB97M-V": 74.1, "PBE0-D3(BJ)": 74.6, "r²SCAN-D4": 70.7, "LC-ωPBE-D3(BJ)": 71.6, "CCSD(T)": 80.6, "ωB97M-V in C-PCM": 83.5}, "energy_without_thermal_terms_by_ωB97M-V_kJ_per_mol": 15.0, "note": "By ωB97M-V, with the thermal terms, it lies under a neighbouring minimum, and so is no barrier from that side.", "centre": "Si2", "centre's_charge": 1.96, "centre's_neighbours": [{"atoms": "Si2–O5", "group": "OH(Si), which leaves", "length_ang": 1.885, "bond_order": 0.39, "charge": -0.85, "hydrogen_bonds_accepted": 0}, {"atoms": "Si2–O1", "group": "OH", "length_ang": 1.647, "bond_order": 0.73, "charge": -0.89, "hydrogen_bonds_accepted": 0, "angle_from_the_leaving_atom": 85}, {"atoms": "Si2–O3", "group": "OH", "length_ang": 1.645, "bond_order": 0.75, "charge": -0.9, "hydrogen_bonds_accepted": 0, "angle_from_the_leaving_atom": 91}, {"atoms": "Si2–F4", "group": "F", "length_ang": 1.667, "bond_order": 0.54, "charge": -0.63, "hydrogen_bonds_accepted": 0, "angle_from_the_leaving_atom": 174}, {"atoms": "Si2–O9", "group": "OH₂", "length_ang": 1.727, "bond_order": 0.56, "charge": -0.74, "hydrogen_bonds_accepted": 0, "angle_from_the_leaving_atom": 85}], "other_changing_bonds": [{"atoms": "O7–H21", "length_ang": 1.273, "bond_order": 0.35}, {"atoms": "O9–H21", "length_ang": 1.144, "bond_order": 0.47}]}, {"point": "intermediate 2", "what": "an adduct", "molecules": "Si₂H₇O₄F + H₃O⁺ + H₂O", "free_energy_at_25_C_kJ_per_mol": {"ωB97M-V": 74.9, "PBE0-D3(BJ)": 77.7, "r²SCAN-D4": 75.2, "LC-ωPBE-D3(BJ)": 76.5, "CCSD(T)": 81.7, "ωB97M-V in C-PCM": 82.9}, "energy_without_thermal_terms_by_ωB97M-V_kJ_per_mol": 1.4, "centre": "Si2", "centre's_charge": 1.94, "centre's_neighbours": [{"atoms": "Si2–O5", "group": "OH(Si), which leaves", "length_ang": 1.913, "bond_order": 0.36, "charge": -0.83, "hydrogen_bonds_accepted": 0}, {"atoms": "Si2–O1", "group": "OH", "length_ang": 1.653, "bond_order": 0.72, "charge": -0.9, "hydrogen_bonds_accepted": 0, "angle_from_the_leaving_atom": 83}, {"atoms": "Si2–O3", "group": "OH", "length_ang": 1.652, "bond_order": 0.74, "charge": -0.91, "hydrogen_bonds_accepted": 0, "angle_from_the_leaving_atom": 86}, {"atoms": "Si2–F4", "group": "F", "length_ang": 1.682, "bond_order": 0.54, "charge": -0.63, "hydrogen_bonds_accepted": 0, "angle_from_the_leaving_atom": 178}, {"atoms": "Si2–O9", "group": "OH", "length_ang": 1.689, "bond_order": 0.64, "charge": -0.83, "hydrogen_bonds_accepted": 1, "angle_from_the_leaving_atom": 86}]}, {"point": "saddle 3", "what": "Between the two ends of its descents, Si2–O5 breaks.", "unstable_mode_per_cm": "131i", "that_mode_mostly_changes": ["Si2–O5"], "free_energy_at_25_C_kJ_per_mol": {"ωB97M-V": 75.0, "PBE0-D3(BJ)": 79.0, "r²SCAN-D4": 76.1, "LC-ωPBE-D3(BJ)": 79.9, "CCSD(T)": 81.0, "ωB97M-V in C-PCM": 82.3}, "energy_without_thermal_terms_by_ωB97M-V_kJ_per_mol": 7.9, "centre": "Si2", "centre's_charge": 1.98, "centre's_neighbours": [{"atoms": "Si2–O5", "group": "OH(Si), which leaves", "length_ang": 2.297, "bond_order": 0.19, "charge": -0.86, "hydrogen_bonds_accepted": 0}, {"atoms": "Si2–O1", "group": "OH", "length_ang": 1.63, "bond_order": 0.77, "charge": -0.9, "hydrogen_bonds_accepted": 0, "angle_from_the_leaving_atom": 83}, {"atoms": "Si2–O3", "group": "OH", "length_ang": 1.636, "bond_order": 0.74, "charge": -0.9, "hydrogen_bonds_accepted": 0, "angle_from_the_leaving_atom": 78}, {"atoms": "Si2–F4", "group": "F", "length_ang": 1.637, "bond_order": 0.58, "charge": -0.61, "hydrogen_bonds_accepted": 0, "angle_from_the_leaving_atom": 179}, {"atoms": "Si2–O7", "group": "OH", "length_ang": 1.665, "bond_order": 0.67, "charge": -0.84, "hydrogen_bonds_accepted": 1, "angle_from_the_leaving_atom": 81}]}, {"point": "the products' complex", "molecules": "SiH₃O₃F + SiH₄O + H₃O⁺ + H₂O", "energy_without_thermal_terms_by_ωB97M-V_kJ_per_mol": -13.1, "centre": "Si2", "centre's_charge": 2.02, "centre's_neighbours": [{"atoms": "Si2–O5", "group": "OH(Si), which leaves", "length_ang": 4.633, "bond_order": 0, "charge": -0.85, "hydrogen_bonds_accepted": 1}, {"atoms": "Si2–O1", "group": "OH", "length_ang": 1.608, "bond_order": 0.8, "charge": -0.92, "hydrogen_bonds_accepted": 0}, {"atoms": "Si2–O3", "group": "OH", "length_ang": 1.619, "bond_order": 0.78, "charge": -0.91, "hydrogen_bonds_accepted": 0}, {"atoms": "Si2–F4", "group": "F", "length_ang": 1.605, "bond_order": 0.63, "charge": -0.58, "hydrogen_bonds_accepted": 0}, {"atoms": "Si2–O8", "group": "OH", "length_ang": 1.642, "bond_order": 0.71, "charge": -0.87, "hydrogen_bonds_accepted": 1}], "imaginary_modes_counted_as_real_per_cm": ["27i"]}], "barrier": {"range_over_the_methods_kJ_per_mol": 6.0, "that_range_as_percent_of_ωB97M-V's_barrier": 8, "by_ωB97M-V_it_runs": "from the separate reactants to saddle 1", "its_parts_by_ωB97M-V_kJ_per_mol": {"energy_in_a_vacuum": -26.6, "the_continuum": 45.0, "zero_point_energy": 8.2, "thermal_enthalpy": -2.2, "minus_T_times_entropy": 53.9}, "the_same_rise_by_the_structures'_B3LYP-D4_kJ_per_mol": 88.2}, "rates": [{"celsius": 25, "barrier_by_ωB97M-V_kJ_per_mol": 78.3, "log10_of_the_rate_per_second_with_1_mol_per_L_of_etchant": {"ωB97M-V": -0.9, "PBE0-D3(BJ)": -1.6, "r²SCAN-D4": -0.8, "LC-ωPBE-D3(BJ)": -1.5, "CCSD(T)": -1.8, "ωB97M-V in C-PCM": -1.8}, "log10_of_the_dilute_rate_constant_from_the_separate_reactants_by_ωB97M-V_L_per_mol_s": -0.9}, {"celsius": 80, "barrier_by_ωB97M-V_kJ_per_mol": 88.2, "log10_of_the_rate_per_second_with_1_mol_per_L_of_etchant": {"ωB97M-V": -0.2, "PBE0-D3(BJ)": -0.7, "r²SCAN-D4": -0.1, "LC-ωPBE-D3(BJ)": -0.7, "CCSD(T)": -0.9, "ωB97M-V in C-PCM": -1.0}}, {"celsius": 160, "barrier_by_ωB97M-V_kJ_per_mol": 102.3, "log10_of_the_rate_per_second_with_1_mol_per_L_of_etchant": {"ωB97M-V": 0.6, "PBE0-D3(BJ)": 0.2, "r²SCAN-D4": 0.7, "LC-ωPBE-D3(BJ)": 0.2, "CCSD(T)": 0.0, "ωB97M-V in C-PCM": -0.2}}], "another_path": {"mechanism": "associative: the centre takes a new group, and the bond breaks afterwards", "points": ["the reactants' complex", {"point": "saddle 4", "what": "Between the two ends of its descents, Si2–O8 forms.", "unstable_mode_per_cm": "141i", "that_mode_mostly_changes": ["Si2–O8"], "free_energy_at_25_C_kJ_per_mol": {"ωB97M-V": 59.0, "PBE0-D3(BJ)": 61.5, "r²SCAN-D4": 59.2, "LC-ωPBE-D3(BJ)": 63.2, "CCSD(T)": 63.9, "ωB97M-V in C-PCM": 67.3}, "energy_without_thermal_terms_by_ωB97M-V_kJ_per_mol": -8.4, "centre": "Si2", "centre's_charge": 1.97, "centre's_neighbours": [{"atoms": "Si2–O5", "group": "O(Si), which leaves", "length_ang": 1.617, "bond_order": 0.72, "charge": -1.02, "hydrogen_bonds_accepted": 0}, {"atoms": "Si2–O1", "group": "OH", "length_ang": 1.669, "bond_order": 0.67, "charge": -0.85, "hydrogen_bonds_accepted": 1, "angle_from_the_leaving_atom": 115}, {"atoms": "Si2–O3", "group": "OH", "length_ang": 1.632, "bond_order": 0.78, "charge": -0.9, "hydrogen_bonds_accepted": 0, "angle_from_the_leaving_atom": 119}, {"atoms": "Si2–F4", "group": "F", "length_ang": 1.643, "bond_order": 0.57, "charge": -0.61, "hydrogen_bonds_accepted": 0, "angle_from_the_leaving_atom": 101}, {"atoms": "Si2–O8", "group": "OH₂", "length_ang": 2.249, "bond_order": 0.22, "charge": -0.72, "hydrogen_bonds_accepted": 0, "angle_from_the_leaving_atom": 81}]}, {"point": "intermediate 3", "what": "an adduct", "molecules": "Si₂H₇O₄F + H₃O⁺ + H₂O", "free_energy_at_25_C_kJ_per_mol": {"ωB97M-V": 58.1, "PBE0-D3(BJ)": 60.3, "r²SCAN-D4": 56.8, "LC-ωPBE-D3(BJ)": 60.4, "CCSD(T)": 63.6, "ωB97M-V in C-PCM": 68.2}, "energy_without_thermal_terms_by_ωB97M-V_kJ_per_mol": -14.9, "centre": "Si2", "centre's_charge": 1.94, "centre's_neighbours": [{"atoms": "Si2–O5", "group": "O(Si), which leaves", "length_ang": 1.64, "bond_order": 0.7, "charge": -1.03, "hydrogen_bonds_accepted": 0}, {"atoms": "Si2–O1", "group": "OH", "length_ang": 1.65, "bond_order": 0.75, "charge": -0.91, "hydrogen_bonds_accepted": 0, "angle_from_the_leaving_atom": 123}, {"atoms": "Si2–O3", "group": "OH", "length_ang": 1.687, "bond_order": 0.65, "charge": -0.84, "hydrogen_bonds_accepted": 1, "angle_from_the_leaving_atom": 116}, {"atoms": "Si2–F4", "group": "F", "length_ang": 1.688, "bond_order": 0.53, "charge": -0.63, "hydrogen_bonds_accepted": 0, "angle_from_the_leaving_atom": 96}, {"atoms": "Si2–O8", "group": "OH₂", "length_ang": 1.928, "bond_order": 0.36, "charge": -0.69, "hydrogen_bonds_accepted": 0, "angle_from_the_leaving_atom": 85}]}, {"point": "saddle 5", "what": "Between the two ends of its descents, H20 moves from O9 to O5.", "unstable_mode_per_cm": "521i", "that_mode_mostly_changes": ["O5–H20", "O9–H20"], "free_energy_at_25_C_kJ_per_mol": {"ωB97M-V": 81.9, "PBE0-D3(BJ)": 81.8, "r²SCAN-D4": 76.7, "LC-ωPBE-D3(BJ)": 81.1, "CCSD(T)": 89.0, "ωB97M-V in C-PCM": 88.4}, "energy_without_thermal_terms_by_ωB97M-V_kJ_per_mol": 16.9, "centre": "Si2", "centre's_charge": 1.95, "centre's_neighbours": [{"atoms": "Si2–O5", "group": "O(Si), which leaves", "length_ang": 1.788, "bond_order": 0.47, "charge": -0.92, "hydrogen_bonds_accepted": 1}, {"atoms": "Si2–O1", "group": "OH", "length_ang": 1.649, "bond_order": 0.75, "charge": -0.91, "hydrogen_bonds_accepted": 0, "angle_from_the_leaving_atom": 90}, {"atoms": "Si2–O3", "group": "OH", "length_ang": 1.651, "bond_order": 0.73, "charge": -0.89, "hydrogen_bonds_accepted": 0, "angle_from_the_leaving_atom": 88}, {"atoms": "Si2–F4", "group": "F", "length_ang": 1.689, "bond_order": 0.53, "charge": -0.63, "hydrogen_bonds_accepted": 0, "angle_from_the_leaving_atom": 172}, {"atoms": "Si2–O8", "group": "OH₂", "length_ang": 1.773, "bond_order": 0.5, "charge": -0.69, "hydrogen_bonds_accepted": 0, "angle_from_the_leaving_atom": 86}], "other_changing_bonds": [{"atoms": "O5–H20", "length_ang": 1.213, "bond_order": 0.4}, {"atoms": "O9–H20", "length_ang": 1.204, "bond_order": 0.42}]}, "intermediate 1", "saddle 2", "intermediate 2", "saddle 3", "the products' complex"], "barrier_at_25_C_kJ_per_mol": {"ωB97M-V": 81.9, "PBE0-D3(BJ)": 81.8, "r²SCAN-D4": 76.7, "LC-ωPBE-D3(BJ)": 81.1, "CCSD(T)": 89.0, "ωB97M-V in C-PCM": 88.4}}, "net_reaction": {"about": "That bond's reaction with the neutral reagent, between separate molecules in the continuum with no explicit water, each at 1 mol/L but for water, which is pure. Against eight measured equilibria, ωB97M-V's net reactions are 28 kJ/mol (109%) too favourable for the four in which HF replaces a borate's OH, and 6 (47%) off on average for the rest.", "smiles": "O + O[Si](O)(F)O[SiH3] >> O[SiH3] + O[Si](O)(O)F", "free_energy_at_25_C_kJ_per_mol": {"ωB97M-V": 3.5, "PBE0-D3(BJ)": 3.8, "r²SCAN-D4": 2.5, "LC-ωPBE-D3(BJ)": 5.3, "CCSD(T)": 6.0, "ωB97M-V in C-PCM": 4.3}, "energy_without_thermal_terms_by_ωB97M-V_kJ_per_mol": 18.3}, "other_saddles_or_held_points": {"about": "These are the structures' own B3LYP-D4 energies, with no thermal terms, above the reactants' complex. None is on the paths above.", "list": [{"between": ["the reactants' complex", "an adduct"], "is_a_saddle": true, "energy_kJ_per_mol": 50.6, "changing_bonds_ang": ["O–H 1.04", "Si–O 2.30", "O–H 1.47"]}, {"between": ["intermediate 2", "an adduct"], "is_a_saddle": true, "energy_kJ_per_mol": 72.7, "changing_bonds_ang": ["O–H 1.43", "O–H 1.80", "O–H 1.06", "O–H 1.43", "O–H 1.06"]}, {"between": ["the products' complex", "intermediate 1"], "is_a_saddle": true, "energy_kJ_per_mol": 72.8, "changing_bonds_ang": ["Si–O 2.28", "O–H 1.41", "O–H 1.07"]}]}, "starts_in_the_search": 10265, "doubts": ["Some of these results are doubtful; see the notes after them."], "series": ["Si–OSiH₃, with OH or F on the centre, in which what changes is the number of F groups on the centre", "Si(OH)₂F–OSiH₃ with each etchant"], "structures_ang": {"the separate cluster": ["O -0.941 -0.602 2.108", "Si -0.196 0.343 1.020", "O 1.367 0.497 1.417", "F -0.907 1.789 1.046", "O -0.298 -0.211 -0.478", "Si 0.208 -0.415 -2.037", "H -1.900 -0.738 2.070", "H 1.624 0.772 2.311", "H -0.472 0.583 -2.893", "H -0.159 -1.785 -2.459", "H 1.676 -0.231 -2.105"], "the reactants' complex": ["O -0.228 2.034 -1.074", "Si -1.447 1.398 -0.177", "O -1.214 1.497 1.414", "F -2.770 2.257 -0.462", "O -1.648 -0.086 -0.742", "Si -1.748 -1.729 -0.587", "O 1.671 0.354 -1.854", "O 2.061 -1.042 0.094", "O 0.723 -0.162 2.275", "H 0.091 2.933 -0.893", "H -0.501 0.929 1.811", "H -0.757 -2.340 -1.499", "H -1.458 -2.108 0.815", "H -3.117 -2.149 -0.961", "H 2.493 0.825 -2.078", "H 1.849 -0.299 -0.940", "H 0.985 1.045 -1.616", "H 1.783 -1.957 -0.077", "H 1.551 -0.733 0.893", "H 0.331 -0.909 2.758", "H 1.350 0.241 2.899"], "saddle 1": ["O 0.679 0.243 -1.776", "Si 0.180 0.398 -0.224", "O -1.304 0.005 0.322", "F 1.132 1.312 0.719", "O 0.887 -1.108 0.278", "Si 0.184 -2.329 1.200", "O -3.099 2.082 0.121", "O -0.604 2.230 -0.810", "O 3.189 -1.390 -0.471", "H 0.466 0.975 -2.373", "H -2.050 0.644 0.315", "H 1.271 -3.312 1.403", "H -0.936 -2.953 0.465", "H -0.268 -1.791 2.500", "H 2.131 -1.289 -0.118", "H -3.856 2.053 -0.486", "H -3.404 2.565 0.906", "H -1.534 2.411 -0.514", "H -0.071 3.008 -0.574", "H 3.245 -2.087 -1.153", "H 3.762 -1.667 0.269"], "intermediate 1": ["O -0.960 0.846 2.172", "Si -0.404 -0.529 1.456", "O -1.368 -1.745 0.906", "F 0.041 -1.291 2.881", "O -0.708 0.348 -0.145", "Si -1.029 2.010 -0.376", "O 2.205 0.310 -1.116", "O -0.696 -1.089 -2.221", "O 1.257 -0.569 0.953", "H -0.897 0.901 3.137", "H -1.419 -2.523 1.481", "H -2.369 2.341 0.141", "H -0.984 2.159 -1.846", "H 0.037 2.798 0.267", "H 3.132 0.038 -1.235", "H -0.335 -0.634 -2.999", "H 1.722 -0.051 -1.879", "H -0.690 -0.247 -1.003", "H -0.144 -1.880 -2.107", "H 1.694 -0.186 0.013", "H 1.915 -1.007 1.520"], "saddle 2": ["O -0.603 1.103 2.131", "Si 0.268 1.469 0.781", "O -0.230 2.544 -0.360", "F 1.280 2.574 1.510", "O -0.728 0.088 -0.027", "Si -1.849 -0.960 0.722", "O 1.801 -1.783 -0.410", "O -0.316 -0.224 -2.508", "O 1.636 0.491 0.389", "H -0.378 1.579 2.944", "H -0.918 2.259 -0.978", "H -2.246 -1.868 -0.376", "H -1.179 -1.708 1.801", "H -3.009 -0.189 1.203", "H 1.168 -1.932 -1.136", "H -0.523 -1.116 -2.834", "H 1.565 -2.421 0.287", "H -0.558 -0.067 -1.041", "H 0.619 -0.082 -2.731", "H 2.518 0.833 0.618", "H 1.684 -0.589 0.015"], "intermediate 2": ["O 1.982 -0.721 1.500", "Si 0.426 -1.136 1.127", "O -0.860 -0.664 2.051", "F 0.525 -2.696 1.747", "O 0.366 0.626 0.385", "Si 1.702 1.589 -0.063", "O -1.967 1.417 -0.586", "O -1.291 -0.526 -2.168", "O 0.097 -1.683 -0.437", "H 2.539 -1.421 1.870", "H -1.227 -1.358 2.618", "H 2.360 2.126 1.142", "H 2.616 0.789 -0.897", "H 1.089 2.680 -0.851", "H -2.770 1.276 -0.055", "H -2.015 2.331 -0.914", "H -0.539 0.970 0.121", "H -1.648 0.287 -1.676", "H -0.744 -0.214 -2.912", "H 0.028 -2.647 -0.524", "H -0.670 -1.025 -1.477"], "saddle 3": ["O 1.480 1.980 -0.335", "Si 0.150 1.542 -1.169", "O 0.315 0.660 -2.537", "F -0.239 3.013 -1.773", "O 0.667 -0.542 -0.350", "Si 0.477 -1.947 -1.248", "O -1.239 1.268 -0.291", "O 0.632 -0.810 2.377", "O -1.756 -0.196 1.721", "H 2.019 1.275 0.053", "H 0.080 1.091 -3.373", "H 0.620 -3.073 -0.294", "H -0.868 -1.982 -1.862", "H 1.528 -2.030 -2.283", "H 1.119 -0.177 2.931", "H -1.903 1.977 -0.342", "H -1.561 0.398 0.897", "H 0.762 -0.643 0.628", "H 0.801 -1.689 2.755", "H -0.844 -0.457 2.115", "H -2.237 0.340 2.380"], "the products' complex": ["O 0.184 -0.884 1.570", "Si -1.387 -0.567 1.708", "O -2.302 -1.840 1.307", "F -1.799 -0.286 3.233", "O 0.657 0.201 -2.378", "Si 0.295 -1.435 -2.249", "O 0.273 1.912 -0.490", "O -1.701 0.795 0.848", "O 1.982 1.174 1.312", "H 0.862 -0.166 1.535", "H -2.230 -2.225 0.419", "H 0.103 -2.000 -3.604", "H -0.956 -1.482 -1.467", "H 1.383 -2.150 -1.546", "H 0.433 1.275 -1.272", "H -0.559 1.582 -0.030", "H 1.021 1.735 0.176", "H -2.591 1.183 0.824", "H 1.353 0.484 -2.995", "H 2.878 0.935 1.020", "H 2.100 1.759 2.079"], "saddle 4": ["O -0.560 -1.779 -0.351", "Si 0.521 -0.976 -1.337", "O 0.232 -0.893 -2.941", "F 1.654 -2.164 -1.415", "O 1.356 0.211 -0.621", "Si 2.598 0.654 0.364", "O -1.117 1.724 1.305", "O -1.099 0.582 -1.260", "O -1.514 -0.745 1.781", "H -0.341 -2.710 -0.178", "H -0.378 -0.207 -3.248", "H 3.598 1.401 -0.434", "H 2.051 1.526 1.430", "H 3.228 -0.544 0.969", "H -0.293 2.075 1.684", "H -1.389 0.275 1.672", "H -1.818 2.344 1.567", "H -2.007 0.246 -1.339", "H -1.086 1.098 -0.423", "H -2.469 -0.930 1.858", "H -1.168 -1.187 0.916"], "intermediate 3": ["O -1.435 2.050 1.528", "Si -0.307 0.945 1.050", "O 0.973 1.448 0.072", "F 0.614 1.056 2.460", "O -0.560 -0.672 1.149", "Si -0.053 -1.927 2.094", "O -0.567 -0.975 -2.377", "O -1.360 0.857 -0.563", "O 1.561 0.456 -2.175", "H -1.259 2.457 2.389", "H 1.780 1.677 0.561", "H 1.426 -2.026 2.075", "H -0.642 -3.162 1.527", "H -0.520 -1.750 3.490", "H 0.787 -0.188 -2.356", "H -0.513 -1.895 -2.065", "H -1.027 -1.008 -3.233", "H -1.144 0.149 -1.230", "H -1.498 1.686 -1.051", "H 1.360 0.888 -1.246", "H 2.382 -0.066 -2.102"], "saddle 5": ["O 1.667 0.169 1.804", "Si 1.075 -0.934 0.731", "O 0.271 -2.317 1.140", "F 2.554 -1.717 0.505", "O -0.496 -0.080 0.721", "Si -2.039 -0.768 0.764", "O -0.073 1.316 -2.229", "O 1.184 -0.507 -0.986", "O -0.361 2.286 0.271", "H 2.608 0.073 2.015", "H 0.794 -3.132 1.173", "H -2.193 -1.750 -0.328", "H -2.944 0.383 0.543", "H -2.305 -1.373 2.083", "H 0.470 1.714 -2.930", "H -0.894 1.025 -2.662", "H -1.165 2.775 0.519", "H 1.990 -0.746 -1.477", "H 0.638 0.208 -1.504", "H -0.453 1.122 0.566", "H -0.329 2.251 -0.718"]}, "notes_on_the_results": {"doubts": ["For saddle 2: the surface is so flat that the vibrations don't confirm it as a saddle."]}, "run_times": ["search by a learned potential (OrbMol-v2) plus a model of solvation, 3 runs (10 to 21 atoms): 97 to 1,746 s each on 16 vCPUs (AMD EPYC).", "convergence of saddles, with the descents to their ends, by B3LYP-D4 in C-PCM water, in PySCF, 8 runs (21 atoms): 233 to 468 s each on 8 vCPUs (AMD EPYC, Intel Xeon).", "relaxation of the lowest candidates by B3LYP-D4 in C-PCM water, in PySCF, 6 runs (21 atoms): 28 to 536 s each on 8 vCPUs (AMD EPYC, Intel Xeon).", "vibrations by B3LYP-D4 in C-PCM water, in PySCF, 10 runs (21 atoms): 262 to 525 s each on 16 vCPUs (AMD EPYC).", "def2-TZVPD single points in PySCF, in four functionals in SMD water, and in ωB97M-V also in C-PCM and a vacuum, 16 runs (3 to 21 atoms): 18 to 760 s each on 4 vCPUs (AMD EPYC, Intel Xeon).", "relaxation of the lowest candidates by B3LYP-D4 in C-PCM water, in PySCF, 5 runs (3 to 11 atoms): 17 to 236 s each on 4 vCPUs (AMD EPYC, Intel Xeon).", "vibrations by B3LYP-D4 in C-PCM water, in PySCF, 5 runs (3 to 11 atoms): 7 to 245 s each on 4 vCPUs (AMD EPYC).", "search by a learned potential (OrbMol-v2) plus a model of solvation, 3 runs (3 to 8 atoms): 10 to 142 s each on 4 vCPUs (AMD EPYC)."]}